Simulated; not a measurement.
{"formula": "MgMoF5", "space_group": "P2_1/c", "property": "band gap", "method": {"name": "HSE06, without phonons or spin–orbit coupling", "program": "dft", "known_error": "In our one test on a magnet of a 4d or 5d metal HSE06's gap was about 2 eV wider than the measured one, and in 44 magnetic insulators of 3d metals it missed by 0.7 eV on average."}, "notes": ["The least direct gap is taken within one spin.", "HSE06's band edges were sought on its k-mesh, at points where the ground state's bands lie at or near their edges, and where its own levels pointed to a narrower gap. So a place that symmetry doesn't fix is usually taken from those bands, and is only rough.", "Excitations within a partly filled d shell can absorb light far below this gap.", "An atomic sphere holds only a third to three quarters of a 4d or 5d ion's spin.", "Coordinates of k are in the reciprocal axes of the conventional cell.", "The remaining notes are on the crystal's structure and ground state.", "The gap in r²SCAN+U may be too narrow, but a U on Mo or W can also open a gap in a crystal that is really a metal.", "r²SCAN+U can choose the wrong magnetic order, or give one to a crystal that really has none."], "caution": "The crystal's structure or ground state is in some doubt; see the notes after the results.", "values": {"band_gap_eV": 3.96, "gap_type": "indirect", "valence_top_at": "near k = (0.26, 0, −0.56)", "conduction_bottom_at": "zone-boundary point k = (0.5, 0, 0)", "least_direct_gap_eV": 4.0, "least_direct_gap_at": "zone-boundary point k = (0.5, 0, 0)", "sizes_of_the_largest_moments_within_atomic_spheres_μB": {"Mo": 1.68}}, "structure": {"cell": {"a": 5.073, "b": 10.119, "c": 7.653, "beta": 108.72}, "sites": [["Mg", "4e", -0.0239, -0.0078, 0.2845], ["Mo", "4e", 0.3959, 0.2407, 0.1319], ["F", "4e", 0.073, 0.1139, 0.1179], ["F", "4e", 0.1438, 0.1019, 0.5101], ["F", "4e", 0.2623, 0.6394, 0.8284], ["F", "4e", 0.3662, 0.586, 0.2499], ["F", "4e", 0.3492, 0.166, 0.8672]], "relaxed_in": "r²SCAN+U (U = 2.7 eV on Mo)", "starting_structure": "a calculated one from the Alexandria database"}, "ground_state": {"method": "r²SCAN+U", "program": "dft", "energy_above_hull_meV_per_atom": 75, "band_gap_eV": 3.96, "magnetic_order": "ferromagnetic", "kind_of_order_is_decided_in_this_method": false}, "notes_on_the_results": {"notes": ["Both edges belong to the majority spin.", "The remaining notes are on the crystal's structure and ground state.", "Another structure of this formula, one from the Materials Project in space group C2/c, lies 5 meV per atom below the crystal.", "The magnetic order is undecided, since the lowest states are too close to rank with confidence.", "The gap depends on the order: in r²SCAN+U and on the same k-points, another state, with opposed spins and no net moment, has a gap that is 0.08 eV wider."]}, "run_times": {"this_property": ["HSE06 single point with band energies (28 atoms, 18 k-points, bands at 7 k-points, spin-polarised): 48 s on 16 vCPUs (AMD EPYC).", "PBEsol+U single point (28 atoms, 6 k-points, spin-polarised): 11 s on 4 vCPUs (AMD EPYC).", "HSE06 single point (28 atoms, 18 k-points, spin-polarised): 35 s on 16 vCPUs (AMD EPYC).", "Together these used 23 vCPU-minutes."]}}